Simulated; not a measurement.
{"formula": "KH7C3O3", "space_group": "C2/m", "property": "electric field gradients and quadrupole couplings", "method": {"name": "r²SCAN+rVV10", "program": "dft", "known_error": "In our tests on 74 crystals, 83 quadrupole couplings of various elements lay typically 10% from the measured ones, and within 25% four times in five, though small ones can be far off."}, "notes": ["The gradients are for atoms at rest. Vzz is the tensor's principal value of largest size. A coupling is the size of eQVzz/h, for the isotope's tabulated quadrupole moment Q (Stone, IAEA, INDC(NDS)-0833, 2021). A site's number counts its element's sites in the structure's order.", "Our tests had no ²H. Where water or a CH₃, NH₃ or NH₄ group turns, a measured coupling is an average, and can be far smaller.", "The remaining notes are on the crystal's structure and ground state.", "The gap in r²SCAN+rVV10 is typically 20 to 30% too narrow, by our tests."], "caution": "Some of these results are doubtful; see the notes after them.", "values": {"sites": {"K": {"Vzz_1e21_V_per_m2": -1.37, "asymmetry": 0.42, "Vzz_axis": "at 72° to the line to its nearest atom, an H", "isotope": "39K", "quadrupole_coupling_size_MHz": 2.0, "highest_NQR_line_MHz": 1.03}, "H1": {"Vzz_1e21_V_per_m2": 2.45, "asymmetry": 0.03, "isotope": "2H", "quadrupole_coupling_size_MHz": 0.17, "highest_NQR_line_MHz": 0.128}, "H2": {"Vzz_1e21_V_per_m2": 1.59, "asymmetry": 0.18, "isotope": "2H", "quadrupole_coupling_size_MHz": 0.11, "highest_NQR_line_MHz": 0.087}, "H3": {"Vzz_1e21_V_per_m2": 2.61, "asymmetry": 0.06, "isotope": "2H", "quadrupole_coupling_size_MHz": 0.18, "highest_NQR_line_MHz": 0.138}, "H4": {"Vzz_1e21_V_per_m2": 2.58, "asymmetry": 0.09, "isotope": "2H", "quadrupole_coupling_size_MHz": 0.178, "highest_NQR_line_MHz": 0.138}, "C1": {"Vzz_1e21_V_per_m2": 2.25, "asymmetry": 0.08}, "C2": {"Vzz_1e21_V_per_m2": 3.15, "asymmetry": 0.07}, "O1": {"Vzz_1e21_V_per_m2": 16.0, "asymmetry": 0.33, "isotope": "17O", "quadrupole_coupling_size_MHz": 9.88, "highest_NQR_line_MHz": 2.9}, "O2": {"Vzz_1e21_V_per_m2": 15.5, "asymmetry": 0.83, "isotope": "17O", "quadrupole_coupling_size_MHz": 9.58, "highest_NQR_line_MHz": 2.6}}}, "structure": {"cell": {"a": 7.339, "b": 7.347, "c": 8.872, "beta": 92.93}, "sites": [["K", "4i", 0.213, 0, 0.4367], ["H", "4i", 0.3718, 0, 0.9247], ["H", "8j", 0.0129, 0.3215, 0.6821], ["H", "8j", 0.0893, 0.1648, 0.9035], ["H", "8j", 0.2249, 0.2107, 0.1624], ["C", "4i", 0.2988, 0, 0.8116], ["C", "8j", 0.1834, 0.1732, 0.8108], ["O", "4i", 0.4205, 0, 0.6956], ["O", "8j", 0.0863, 0.2022, 0.6709]], "relaxed_in": "r²SCAN+rVV10", "starting_structure": "a measured one from the Crystallography Open Database"}, "ground_state": {"method": "r²SCAN+rVV10", "program": "dft", "energy_above_hull_meV_per_atom": 167, "magnetic_order": "none"}, "notes_on_the_results": {"notes": ["Where the asymmetry is near 1, Vzz's sign and axis say little."]}, "run_times": {"this_property": ["r²SCAN+rVV10 single point with electric field gradients (28 atoms, 150 k-points): 8 s on 16 vCPUs (AMD EPYC)."]}}